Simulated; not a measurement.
{"title": "HCl breaking the Ge–Si dimer bond of (*Ge)₂(*SiH)GeH, on Si₀.₅Ge₀.₅(100)-(2×1), with one H on each dimer atom", "sort": "cleavage of a dimer bond", "process": "chemical etching, by neutral molecules or atoms in a vacuum, with no ions, light or solvent", "equation": "(*Ge)₂(*SiH)GeH + HCl(g) → (*Ge)₂GeHCl + *SiH₂", "notation": "A star marks an atom that is bound to the rest of the solid, a dot a dangling bond, and (g) one molecule or atom in the gas.", "surface": "Si₀.₅Ge₀.₅(100)-(2×1), with one H on each dimer atom.", "molecules": ["HCl, hydrogen chloride"], "series": [{"series": "A molecule breaks one of a surface atom's bonds (the proton's relay: none; the surface: Si₀.₅Ge₀.₅(100)-(2×1), with one H on each dimer atom; the site: 1; the bond: to *SiH (a dimer bond); the atom's end groups: H; the atom's bonds to the solid: 3)", "what_changes": "the etchant", "here": "HCl"}, {"series": "A molecule breaks one of a surface atom's bonds (the etchant: HCl; the proton's relay: none; the surface: Si₀.₅Ge₀.₅(100)-(2×1), with one H on each dimer atom; the site: 1; the atom's end groups: H; the atom's bonds to the solid: 3; the kind of bond: one to the solid)", "what_changes": "the bond", "here": "to *SiH (a dimer bond)"}, {"series": "A molecule breaks one of a surface atom's bonds (the etchant: HCl; the proton's relay: none; the atom's end groups: H; the atom's bonds to the solid: 3; the kind of bond: one to the solid)", "what_changes": "the surface and its site, and where an atom has unlike bonds the one that breaks", "here": "Si₀.₅Ge₀.₅(100)-(2×1), with one H on each dimer atom; site 1; (*Ge)₂(*SiH)GeH; bond to *SiH (a dimer bond)"}], "method": {"slab": "The slab was cut from the bulk crystal, with 7 atomic layers and an H-capped back. The lowest 2 layers and their H are held. For this record DFT relaxed all but the 32 held atoms of the slab's 80 (Ge₂₈Si₂₈H₂₄), in a periodic cell of 11.07 by 11.07 Å at 90° (1.22 nm²) that is 25 Å high.", "dft": "Plane-wave PAW DFT, with a cutoff of 510 eV (around which the plane waves fade out), a 2×2 mesh of k-points shifted from Γ by 0.5 and 0.5 of a step, Gaussian smearing of 0.01 eV and a dipole correction. Each gas is one molecule in a box, at the same cutoff. Structures were converged on r²SCAN+rVV10's own forces, to 0.03 eV/Å unless a doubt says otherwise, by our optimiser, in which a learned potential only chooses the next point. Each energy is then a single point with a search for lower electronic states, magnetic ones included. The values in HSE06-D3(BJ), rev-vdW-DF2, RPBE and ωB97M-V are such single points on r²SCAN+rVV10's structures, and not those methods' own minima or saddles. RPBE has no dispersion term, so can put a state that dispersion binds, as it does a large adsorbed molecule, far too high.", "search": "Paths were searched with the potential PET-MAD (PET-MAD-S 1.6, learned from r²SCAN without spin), with D3(BJ) added. From 1 choice of reacting atoms it relaxed 98 poses with the bonds half made, tried to climb from 5 of them to saddles, and drove the bonds from 10 other starts, and found 8 paths, repeats included. 2 of the lowest paths were then tried in DFT. The record gives one that runs downhill from the gas if there is one, and otherwise the lowest, preferring those without side reactions. Each saddle has a negative curvature in DFT, and was followed down on both sides. A lower path, or another reaction altogether, may exist. Any barrier between the gas and the path's start wasn't searched for in DFT. Beside those counts, a second search from 23 new starts, with another learned potential, offered DFT one further path. The lowest product was also sought by a second search, from new starts. DFT also relaxed an adsorbed form that an earlier search had met on this surface, for this step or another. That gave the adsorbed complex.", "zero_point_terms": "They are harmonic, from the vibrations of 10 atoms at and around the reacting bonds, with all the others held.", "warnings": "The optimiser's points go through the program's interface for dynamics, which can warn of a trajectory's energy whenever the search jumps to an unrelated structure. A real change of electronic state at a given structure shows against its single point, and is then listed as a doubt."}, "known_errors": ["Where 17 saddles from the same search were set against experiments, mostly for small molecules on silicon and metals, r²SCAN+rVV10's energy from the gas was off by 0.38 eV on average (70% of their mean size), and too low in 16. Against seven measured activation energies of eliminations from silanes, halodisilanes and germanes in the gas, r²SCAN+rVV10 with zero-point terms was off by 0.18 eV on average (8%), and missed our mark on the changes between like reactions (0.28 eV off, or about 100% of their mean size). On those molecules ωB97M-V (7%) and CCSD(T) (5%) met our marks. The highest step of one atom's removal didn't predict the measured activation energies of eight whole etches of Si and SiO₂, and missed our mark. Three of those, all by halogens or their atoms, had a stage for which no path to a stable product was found, and the other five were off by 0.8 eV on average (about 80%).", "In a random 44 steps with a whole barrier, a harder search from another seed moved that by a mean 0.04 eV (3%), and lowered no highest saddle by over 0.05 eV, but in two it found only a barrier 0.3 or 0.5 eV (5 or 48%) higher. Of eight with a partial or stray path, it lowered one by 1.05 eV (75% of those barriers' mean). Of 11 with no barrier, it gave a saddle in one. ", "Energies are electronic ones, extrapolated to no smearing, with no zero-point, thermal or entropy terms and no spin–orbit coupling. They hold for this slab and coverage, and the slab's size wasn't varied for this case."], "doubts": ["The alloy is one random arrangement, with each layer half Ge and every dimer Si–Ge, whereas Ge gathers at a real face."], "reacting_bonds": {"mechanism_searched": "The reacting Ge atom gains Cl, and the Si atom from which it parts gains H.", "site_and_mechanism": "directly", "bonds_to_form": ["Ge52–Cl81", "Si49–H82"], "bonds_to_break": ["Cl81–H82", "Ge52–Si49"]}, "outcome": "One saddle was found on the path.", "values": [{"quantity": "barrier", "definition": "The energy of the saddle less that of the adsorbed complex. The path itself starts 0.05 eV above the latter, and no barrier between those two was calculated.", "eV": {"r²SCAN+rVV10": 1.34, "HSE06-D3(BJ)": 1.48, "rev-vdW-DF2": 1.22, "RPBE": 1.39, "ωB97M-V": 1.59}, "agreement": "The slab's 4 methods with dispersion span 0.37 eV, or 28% of r²SCAN+rVV10's value.", "zero_point_term_to_add_eV": {"r²SCAN+rVV10": -0.06}}, {"quantity": "saddle's energy from the gas", "definition": "The energy of the saddle less that of the reactants apart. It's negative where the saddle lies below the gas's level.", "eV": {"r²SCAN+rVV10": 1.14, "HSE06-D3(BJ)": 1.23, "rev-vdW-DF2": 1.04, "RPBE": 1.52, "ωB97M-V": 1.37}, "agreement": "The slab's 4 methods with dispersion agree on the sign, and span 0.33 eV, or 29% of r²SCAN+rVV10's value. RPBE, without dispersion, has the same sign as r²SCAN+rVV10.", "zero_point_term_to_add_eV": {"r²SCAN+rVV10": -0.03}}, {"quantity": "reverse barrier", "definition": "The energy of the saddle less that of the path's end.", "eV": {"r²SCAN+rVV10": 1.85, "HSE06-D3(BJ)": 1.95, "rev-vdW-DF2": 1.72, "RPBE": 1.79, "ωB97M-V": 2.13}, "agreement": "The slab's 4 methods with dispersion span 0.41 eV, or 22% of r²SCAN+rVV10's value.", "zero_point_term_to_add_eV": {"r²SCAN+rVV10": -0.09}}, {"quantity": "largest rise", "definition": "Each method's own largest rise from one state to a later one, between the reactants and the products, among the states that it calculated. In r²SCAN+rVV10 it's from the adsorbed complex to the saddle.", "eV": {"r²SCAN+rVV10": 1.34, "HSE06-D3(BJ)": 1.48, "rev-vdW-DF2": 1.22, "RPBE": 1.52, "ωB97M-V": 1.59}, "agreement": "The slab's 4 methods with dispersion span 0.37 eV, or 28% of r²SCAN+rVV10's value.", "zero_point_term_to_add_eV": {"r²SCAN+rVV10": -0.06}}, {"quantity": "adsorption energy", "definition": "The energy of the adsorbed complex less that of the reactants apart. It's negative where the gas binds, before it reacts. Only places near the reacting sites were searched.", "eV": {"r²SCAN+rVV10": -0.2, "HSE06-D3(BJ)": -0.25, "rev-vdW-DF2": -0.18, "RPBE": 0.14, "ωB97M-V": -0.22}, "agreement": "The slab's 4 methods with dispersion agree on the sign, and span 0.07 eV, or 35% of r²SCAN+rVV10's value. RPBE, without dispersion, has the opposite sign to r²SCAN+rVV10.", "zero_point_term_to_add_eV": {"r²SCAN+rVV10": 0.03}}, {"quantity": "reaction energy", "definition": "The energy of the path's end less that of the reactants apart. It's negative where the step releases energy. The product is the minimum in which this path ends, and may not be the lowest.", "eV": {"r²SCAN+rVV10": -0.71, "HSE06-D3(BJ)": -0.72, "rev-vdW-DF2": -0.68, "RPBE": -0.27, "ωB97M-V": -0.75}, "agreement": "The slab's 4 methods with dispersion agree on the sign, and span 0.07 eV, or 10% of r²SCAN+rVV10's value. RPBE, without dispersion, has the same sign as r²SCAN+rVV10.", "zero_point_term_to_add_eV": {"r²SCAN+rVV10": 0.06}}], "rate_constants": {"about": "log₁₀ of rates in s⁻¹ over one saddle at one site, by harmonic transition-state theory. Each takes its method's energies, and r²SCAN+rVV10's quantum vibrations of the atoms that the zero-point terms cover, with those under 50 cm⁻¹ raised to that. The spread is that of the methods with dispersion. It isn't the whole error, since tunnelling, other paths, anharmonic motion and the other atoms' entropy are left out. None is given where a barrier is too low for the theory, or from a molecule that the method binds by under 3kT. They haven't been checked against measurements, and aren't rates of growth or etching.", "tables": [{"of": "From the gas over the saddle. It's for a free site and an ideal gas at 1 Torr, and holds while adsorbed molecules mostly desorb again. None is given where they would mostly fill the site.", "rates": [{"celsius": 25, "log10_per_second": {"r²SCAN+rVV10": -15.8, "HSE06-D3(BJ)": -17.3, "rev-vdW-DF2": -14.0, "RPBE": -22.2, "ωB97M-V": -19.7}, "spread_in_decades": 5.7}, {"celsius": 250, "log10_per_second": {"r²SCAN+rVV10": -7.7, "HSE06-D3(BJ)": -8.5, "rev-vdW-DF2": -6.7, "RPBE": -11.3, "ωB97M-V": -9.9}, "spread_in_decades": 3.2}, {"celsius": 600, "log10_per_second": {"r²SCAN+rVV10": -3.2, "HSE06-D3(BJ)": -3.7, "rev-vdW-DF2": -2.6, "RPBE": -5.4, "ωB97M-V": -4.5}, "spread_in_decades": 1.9}]}, {"of": "From the adsorbed complex over the saddle. The molecule can desorb instead, so this doesn't rank gases by how readily they react.", "rates": [{"celsius": 25, "log10_per_second": {"r²SCAN+rVV10": -9.6, "HSE06-D3(BJ)": -11.9, "rev-vdW-DF2": -7.6, "RPBE": null, "ωB97M-V": -13.9}, "spread_in_decades": 6.3}, {"celsius": 250, "log10_per_second": {"r²SCAN+rVV10": -0.4, "HSE06-D3(BJ)": -1.7, "rev-vdW-DF2": 0.8, "RPBE": null, "ωB97M-V": -2.8}, "spread_in_decades": 3.6}]}, {"of": "Backwards from the path's end over the saddle.", "rates": [{"celsius": 25, "log10_per_second": {"r²SCAN+rVV10": -17.4, "HSE06-D3(BJ)": -19.0, "rev-vdW-DF2": -15.1, "RPBE": -16.3, "ωB97M-V": -22.0}, "spread_in_decades": 6.9}, {"celsius": 250, "log10_per_second": {"r²SCAN+rVV10": -4.4, "HSE06-D3(BJ)": -5.3, "rev-vdW-DF2": -3.1, "RPBE": -3.8, "ωB97M-V": -7.1}, "spread_in_decades": 4.0}, {"celsius": 600, "log10_per_second": {"r²SCAN+rVV10": 2.5, "HSE06-D3(BJ)": 2.0, "rev-vdW-DF2": 3.3, "RPBE": 2.9, "ωB97M-V": 0.9}, "spread_in_decades": 2.4}]}]}, "notes": ["A separate search over sites and conformers found no product of this equation alone that lies more than 0.05 eV below this path's."], "states": {"about": "All of these are r²SCAN+rVV10's, unless a key names another method. An atom's number is its place in the cell, and a bonded neighbour is any atom within about 1.3 times the sum of the covalent radii, which at a saddle can be a mere contact. Energies count from the surface before the step, with any arriving gas far away. An imaginary wavenumber is from DFT's curvature along a direction that the optimiser's model gave, so its size is a lower limit. Stiff vibrations are the harmonic ones above 1300 cm⁻¹, of the atoms around the reacting bonds alone. Bader's charges are left out where their basins were doubtful, and on a slab with covalent bonds between like atoms, where their signs can mislead. Löwdin's are on another scale, and are too positive by the electrons that their orbitals miss, as their mean shows. A slab's gap and edges are those of the whole thin slab at its k-points, surface states and underside included, so they aren't the material's own. Those points omit Γ, so they can overstate even the slab's gap, and serve only to compare states. Where a molecule has no bound empty level, its LUMO is a state of its box. The dipole is the whole cell's, and is positive where its positive end is on top.", "in_order": [{"state": "the surface before the step", "is": "a minimum", "lengths_Å": {"Ge52–Si49": 2.45}, "stiff_vibrations_per_cm": [2055, 2159], "bonded_neighbours_Å": {"Si49": "H73 1.49, Si42 2.36, Ge41 2.40, Ge52 2.45", "Ge52": "H76 1.54, Ge44 2.44, Ge45 2.45, Si49 2.45"}, "loewdin_charges_e": {"Si49": 0.2, "Ge52": 0.08, "mean of all atoms": 0.03}, "gap_eV": {"r²SCAN+rVV10": 1.68, "HSE06-D3(BJ)": 2.07}, "band_edges_from_the_vacuum_eV": {"r²SCAN+rVV10": {"highest_filled": -5.06, "lowest_empty": -3.38}, "HSE06-D3(BJ)": {"highest_filled": -5.27, "lowest_empty": -3.2}}, "dipole_e_Å": 0.01}, {"state": "the arriving gas", "is": "a molecule of HCl", "lengths_Å": {"Cl81–H82": 1.28}, "stiff_vibrations_per_cm": [2972], "bonded_neighbours_Å": {"Cl81": "H82 1.28", "H82": "Cl81 1.28"}, "loewdin_charges_e": {"Cl81": -0.19, "H82": 0.28, "mean of all atoms": 0.05}, "homo_lumo_gap_eV": {"r²SCAN+rVV10": 7.77, "HSE06-D3(BJ)": 8.29}}, {"state": "the adsorbed complex", "is": "a minimum off the path, the lowest that was found with the gas whole, which may lie at another site", "energy_eV": -0.2, "lengths_Å": {"Cl81–H82": 1.29, "H82–H73": 1.85, "H82–Si49": 2.88}, "stiff_vibrations_per_cm": [2056, 2087, 2796], "bonded_neighbours_Å": {"Si49": "H73 1.50, Si42 2.36, Ge41 2.40, Ge52 2.45", "H73": "Si49 1.50", "Cl81": "H82 1.29", "H82": "Cl81 1.29"}, "loewdin_charges_e": {"Si49": 0.19, "H73": -0.08, "Cl81": -0.18, "H82": 0.26, "mean of all atoms": 0.03}, "gap_eV": {"r²SCAN+rVV10": 1.67, "HSE06-D3(BJ)": 2.06}, "dipole_e_Å": -0.06}, {"state": "the path's start", "is": "a minimum", "energy_eV": -0.15, "lengths_Å": {"Ge52–Cl81": 4.03, "Si49–H82": 3.19, "Cl81–H82": 1.28, "Ge52–Si49": 2.45}}, {"state": "the saddle", "is": "a saddle", "energy_eV": 1.14, "lengths_Å": {"Ge52–Cl81": 3.21, "Si49–H82": 1.7, "Cl81–H82": 1.93, "Ge52–Si49": 3.0}, "angles_deg": {"H82–Cl81–Ge52": 30, "Si49–Ge52–Cl81": 61, "Cl81–H82–Si49": 122, "Ge52–Si49–H82": 32}, "imaginary_wavenumber_per_cm": 626, "stiff_vibrations_per_cm": [1448, 2096, 2202], "bonded_neighbours_Å": {"Si49": "H73 1.49, H82 1.70, Si42 2.36, Ge41 2.39", "Ge52": "H76 1.53, H82 1.81, Ge45 2.43, Ge44 2.44", "Cl81": "none", "H82": "Si49 1.70, Ge52 1.81"}, "loewdin_charges_e": {"Si49": 0.36, "Ge52": 0.29, "Cl81": -0.53, "H82": 0.04, "mean of all atoms": 0.03}, "gap_eV": {"r²SCAN+rVV10": 1.63, "HSE06-D3(BJ)": 2.06}, "dipole_e_Å": -0.47}, {"state": "the path's end", "is": "a minimum", "energy_eV": -0.71, "lengths_Å": {"Ge52–Cl81": 2.18, "Si49–H82": 1.48, "Cl81–H82": 2.7, "Ge52–Si49": 4.38}, "stiff_vibrations_per_cm": [2040, 2164, 2221], "bonded_neighbours_Å": {"Si49": "H82 1.48, H73 1.49, Si42 2.35, Ge41 2.39", "Ge52": "H76 1.54, Cl81 2.18, Ge44 2.43, Ge45 2.44", "Cl81": "Ge52 2.18", "H82": "Si49 1.48"}, "loewdin_charges_e": {"Si49": 0.29, "Ge52": 0.39, "Cl81": -0.27, "H82": -0.04, "mean of all atoms": 0.03}, "gap_eV": {"r²SCAN+rVV10": 1.74, "HSE06-D3(BJ)": 2.14}, "dipole_e_Å": -0.2}]}, "structures": {"about": "Positions in Å of the reacting groups and the atoms that hold them, with the vacuum along +z. The minima and saddles are r²SCAN+rVV10's. The slab is periodic in its plane, so two bonded atoms may be printed a cell apart.", "the path's start": "Ge41 4.22 4.07 13.96; Si42 6.99 6.84 13.84; Ge44 6.82 1.43 13.94; Ge45 9.64 4.24 13.84; Si49 6.07 5.08 15.10; Ge52 7.78 3.33 15.14; H73 5.74 5.50 16.50; H76 8.21 3.00 16.59; Cl81 5.49 2.76 18.41; H82 6.32 3.59 17.91", "the saddle": "Ge41 4.18 4.06 13.99; Si42 7.01 6.84 13.82; Ge44 6.80 1.38 13.97; Ge45 9.68 4.28 13.79; Si49 5.90 5.24 15.16; Ge52 8.03 3.12 15.16; H73 5.56 5.85 16.47; H76 8.55 2.86 16.58; Cl81 5.59 2.87 17.22; H82 6.57 3.88 15.91", "the path's end": "Ge41 4.18 4.11 13.95; Si42 6.95 6.89 13.85; Ge44 6.83 1.38 13.93; Ge45 9.69 4.23 13.86; Si49 5.49 5.66 15.22; Ge52 8.56 2.53 15.19; H73 4.55 6.63 15.86; H76 9.63 1.46 15.48; Cl81 8.03 3.17 17.21; H82 6.23 4.96 16.30"}, "run_times": ["search for the step's paths with the learned potential PET-MAD and D3(BJ) (82 atoms): 1,474 s on 16 vCPUs (AMD EPYC).", "starts for a second search with the learned potential PET-MAD and D3(BJ) (82 atoms): 188 s on 8 vCPUs (AMD EPYC).", "searches for saddles and their ends with a learned potential, and not DFT (82 atoms): 14 s on one shared H100.", "single points on a second search's paths with the learned potential PET-MAD and D3(BJ) (82 atoms): 26 s on 4 vCPUs (AMD EPYC).", "r²SCAN+rVV10 relaxation, with the learned potential PET-MAD choosing the steps, 6 runs (80 to 82 atoms): 36 to 77 s each on 16 vCPUs (AMD EPYC, Intel Xeon 6975P-C).", "r²SCAN+rVV10 single point, with a search for lower electronic states, 9 runs (80 to 82 atoms): 84 to 148 s each on 16 vCPUs (AMD EPYC, AMD EPYC 9755, Intel Xeon).", "r²SCAN+rVV10 relaxation of a molecule in the DFT code, with the learned potential PET-MAD choosing the steps (2 atoms): 11 s on 8 vCPUs (AMD EPYC).", "r²SCAN+rVV10 single point of a molecule in the DFT code, with a search for lower electronic states (2 atoms): 14 s on 8 vCPUs (AMD EPYC).", "r²SCAN+rVV10 search for saddles and their ends in the DFT code, with the learned potential PET-MAD choosing the steps (82 atoms): 678 s on 16 vCPUs (AMD EPYC).", "search for the lowest product with the learned potential PET-MAD and D3(BJ) (82 atoms): 188 s on 16 vCPUs (AMD EPYC).", "first guesses at the step's saddles with the learned potential PET-MAD and D3(BJ) (82 atoms): 193 s on 16 vCPUs (AMD EPYC).", "relaxations with a learned potential, and not DFT (82 atoms): 50 s on one shared H100.", "checks of the proposed structures with the learned potential PET-MAD and D3(BJ) (82 atoms): 16 s on 8 vCPUs (AMD EPYC).", "rev-vdW-DF2 single point of a molecule in the DFT code, with a search for lower electronic states (2 atoms): 8 s on 8 vCPUs (AMD EPYC).", "RPBE single point of a molecule in the DFT code, with a search for lower electronic states (2 atoms): 5 s on 8 vCPUs (AMD EPYC).", "HSE06-D3(BJ) single point of a molecule in the DFT code, with a search for lower electronic states (2 atoms): 11 s on 8 vCPUs (AMD EPYC).", "ωB97M-V single point of a molecule in the DFT code, with a search for lower electronic states (2 atoms): 29 s on 8 vCPUs (AMD EPYC).", "rev-vdW-DF2 single point, with a search for lower electronic states (80 atoms): 64 s on 16 vCPUs (AMD EPYC).", "RPBE single point, with a search for lower electronic states (80 atoms): 60 s on 16 vCPUs (AMD EPYC).", "HSE06-D3(BJ) single point, with a search for lower electronic states (80 atoms): 19 s on one H200.", "ωB97M-V single point, with a search for lower electronic states (80 atoms): 37 s on one H200.", "rev-vdW-DF2 single points on 3 structures in the DFT code, with a search for lower electronic states (82 atoms): 325 s on 16 vCPUs (AMD EPYC 9755).", "RPBE single points on 3 structures in the DFT code, with a search for lower electronic states (82 atoms): 249 s on 16 vCPUs (AMD EPYC 9755).", "HSE06-D3(BJ) single points on 3 structures in the DFT code, with a search for lower electronic states (82 atoms): 87 s on one H100.", "ωB97M-V single points on 3 structures in the DFT code, with a search for lower electronic states (82 atoms): 132 s on one H100.", "r²SCAN+rVV10 force constants by finite differences in the DFT code, 4 runs (80 to 82 atoms): 391 to 1,013 s each on 16 vCPUs (AMD EPYC, AMD EPYC 9755).", "r²SCAN+rVV10 force constants by finite differences in the DFT code (2 atoms): 21 s on 8 vCPUs (AMD EPYC)."]}